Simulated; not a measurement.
{"formula": "NbNi2Rh", "space_group": "Pmmn", "property": "orbital make-up of the electronic states", "method": {"name": "r²SCAN, with Löwdin's projections of the states", "program": "our DFT code", "known_error": "In our tests on 61 crystals, our DFT code and VASP agreed within 0.05 eV on a centre and 1 point on a share nine times in ten, but another choice of orbitals often changes a share by 10 to 60% of itself, and typically moves a centre by 0.1 eV, or by 0.3 for an early metal's d and 0.7 for a metal's p."}, "notes": ["Our DFT code projects the states on free atoms' orbitals, made orthogonal by Löwdin's method, and our own script averages over energy, so counts and shares are approximate.", "A shell's centre is the mean energy of the middle 80% of its filled states, over all its element's atoms, and its marks are the means around their 10% and 90% points. Its count includes its share of the bonds, so a formally empty shell has one too.", "Energies are from the Fermi level, and states are counted down to −12 eV, or −17 for Nb 4d. A shell may have gaps between its marks, so its centre is a mean and needn't be a level. Weight in a distant band can pull a mark far out, and the centre too.", "Densities of states are of both spins, and are converged to about 5%, except beside narrow peaks and in dips. Those at the Fermi level are averaged over about 0.1 eV, so beside a steep edge they take in its tail.", "The rest of the states lies in shells that aren't named, such as most elements' outer s, or in no orbital, as between the atoms. Most metals' empty p shells aren't projected on, so their neighbours' counts and shares take in part of that weight."], "structure": {"origin_choice": 2, "cell": {"a": 4.244, "b": 5.26, "c": 4.618}, "sites": [["Nb", "2a", 0.25, 0.25, 0.1638], ["Ni", "4e", 0.25, 0.0013, 0.6578], ["Rh", "2b", 0.25, 0.75, 0.1806]], "relaxed_in": "r²SCAN", "starting_structure": "a calculated one, made by putting other elements into a structure from the Materials Project or the Crystallography Open Database and relaxing it with the learned potential PET-OMat"}, "values": {"filled_shells": {"Nb 4d": {"electrons_per_atom": 4.2, "centre_eV": -3.27, "lower_mark_eV": -5.4, "upper_mark_eV": -1.0}, "Ni 3d": {"electrons_per_atom": 8.8, "centre_eV": -2.12, "lower_mark_eV": -4.0, "upper_mark_eV": -0.8}, "Rh 4d": {"electrons_per_atom": 8.3, "centre_eV": -3.35, "lower_mark_eV": -5.2, "upper_mark_eV": -1.0}}, "states_at_the_fermi_level_per_eV_per_atom": 0.36, "mean_states_per_eV_per_atom_in_ranges_from_the_fermi_level": {"−1.5 to 0 eV": 1.28, "−0.3 to 0 eV": 0.35, "0 to 0.3 eV": 0.63, "0 to 1.5 eV": 0.64}, "shares_at_the_fermi_level_percent": {"Ni 3d": 37, "Rh 4d": 26, "Nb 4d": 23, "the rest": 15}, "states_at_the_fermi_level_per_eV_per_atom_of_its_element": {"Nb 4d": 0.33, "Ni 3d": 0.27, "Rh 4d": 0.38}}, "ground_state": {"method": "r²SCAN", "program": "our DFT code", "energy_above_hull_meV_per_atom": 4, "magnetic_order": "none"}, "notes_on_the_results": {"notes": ["Within 1.5 eV of the Fermi level the density of states, per eV and atom and averaged over about 0.1 eV, is highest (2.35) at −1.20 eV. It stays above half of that from −2.68 to −0.98 eV, which reaches beyond those 1.5 eV. Within 1.5 eV of the Fermi level it is lowest (0.30) at +1.40 eV."]}, "run_times": {"this_property": ["Our DFT code, r²SCAN single point with density of states (8 atoms, 504 k-points, 2,912-point k-mesh for the density of states): 25 s on 16 vCPUs (AMD EPYC)."]}}